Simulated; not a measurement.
{"material": "amorphous MgO on monolayer MoTe₂", "family": "amorphous insulators on monolayer channels", "design": {"channel": "MoTe2", "host": "Mg", "guest": null, "share": 0.5, "nitrogen": 0}, "what": "one periodic stack of amorphous MgO and monolayer MoTe₂, with two interfaces", "formula": "Mg90Mo12H8O94Te24", "method": "A stack is periodic, with one perfect trigonal prismatic sheet of 12 formula units between the two faces of a film of the insulator. The film was melted and quenched alone by the learned potential PET-MAD, with every mass set to 25 u, and four hydrogens on each face, which extra anions balance (two H₂O in an oxide). Restraints kept it within 21 Å, the anions apart, and each hydrogen on an anion near its face. That potential, with D3's dispersion, laid the sheet on the film and set the stack's height. Then r²SCAN+rVV10 relaxed its atoms for up to about eight steps at Γ, and r²SCAN at one other k-point lined up the sheet and the film's middle by the potentials at their atoms. The insulator's edges are medians over 6 cells of the glass alone, which PET-MAD quenched and r²SCAN relaxed. They are from PBE0 with 1/ε∞ of exact exchange, in one snapshot of PET-MAD's zero-point and 300 K vibrations. The sheet is cut from the 2H crystal, as r²SCAN+rVV10 relaxes that. Its edges are the free sheet's in HSE06, each moved as spin–orbit coupling moves r²SCAN's. The code is our DFT code, but for the crystal, the spin–orbit shifts and the glass's ε∞, which are VASP's.", "check_against_measurements": {"summary": "This method failed its check, against 20 barriers for holes by photoemission on MoS₂ and WS₂ of one or more layers. A change of insulator was 1.31 eV off (root mean square), where 0.5 was allowed and predicting no change gives 1.28. The values were 1.0 eV off, and the worst, one each of TiO₂ and ZnO, 2.5 eV. Three changes of channel on silica were 0.95 eV off, against 0.57. Six conduction edges by internal photoemission were from 0.4 eV too low to 1.4 eV too high. These figures are from before hydrogen was tethered to the anions in the melt. The channel's gap, which the barrier for electrons subtracts, is unchecked, as are the density, the permittivity and the bonds.", "properties": {}}, "caveats": ["The barriers rest on the dipoles of the film's faces, which the potential and the assumed amount of hydrogen set, and the standard errors leave that out. The potential feels no long-range field, and nothing keeps a film unpolarised. So a stack's barriers are for the film's middle, between faces whose own can differ by 2 eV. An insulator that is grown on a sheet may meet it quite differently, and its screening of the sheet's gap isn't included.", "A stack has a gap if r²SCAN gives it over 0.3 eV at its one k-point. The others are averaged in, and the mean is unsound if they are the majority.", "By our own rule, a cell is partly crystallised if its cations' strongest Bragg peak is over half a perfect crystal's. Glassy ones have 0.15 to 0.4 of it, and some lie between.", "The hybrid's gaps of these glasses can miss those of real films by about 2 eV either way. Silica's is 9.9 eV against a measured 8.9 (Afanas'ev and Stesmans, 2000).", "The quick quench leaves defects in some films, such as molecules of water, or silicon with under four anions."], "this_stack": {"electron_barrier_ev": 2.399, "hole_barrier_ev": 1.888, "r2scan_gap_at_one_k_point_ev": 1.279}, "mean_of_all_stacks": {"electron_barrier_ev": 2.377, "hole_barrier_ev": 1.91, "percent_with_a_gap": 100.0}, "partly_crystallised": false, "strongest_bragg_peak_of_the_cations": 0.205, "closest_pair_across_without_hydrogen": {"atoms": "Te–O", "angstrom": 3.04}, "hydrogens_on_no_anion": 0, "quench_ps": 15.3, "structure_from_learned_potential": {"lattice_angstrom": [[12.271, 0.0, 0.0], [-6.135, 10.627, 0.0], [0.0, 0.0, 25.478]], "sites_fractional": [["Mo", 0.1843, 0.6511, 0.0692], ["Te", 0.8498, 0.3164, 0.9996], ["Te", 0.85, 0.3187, 0.1413], ["Mo", 0.3498, 0.9844, 0.0694], ["Te", 0.0169, 0.6475, 0.998], ["Te", 0.0182, 0.6525, 0.1394], ["Mo", 0.1836, 0.1502, 0.07], ["Te", 0.8476, 0.8145, 0.9975], ["Te", 0.8472, 0.8122, 0.1358], ["Mo", 0.3507, 0.4818, 0.0698], ["Te", 0.0177, 0.1503, 0.9992], ["Te", 0.0153, 0.1478, 0.1398], ["Mo", 0.5177, 0.8178, 0.0686], ["Te", 0.184, 0.4817, 0.0007], ["Te", 0.1843, 0.483, 0.1397], ["Mo", 0.5166, 0.3184, 0.0719], ["Te", 0.1843, 0.9846, 0.9986], ["Te", 0.1811, 0.981, 0.1392], ["Mo", 0.6796, 0.6468, 0.0675], ["Te", 0.3512, 0.3161, 0.0001], ["Te", 0.3488, 0.3161, 0.1418], ["Mo", 0.8501, 0.9833, 0.0686], ["Te", 0.5141, 0.6485, 0.9976], ["Te", 0.5157, 0.6505, 0.1382], ["Mo", 0.6833, 0.1522, 0.0713], ["Te", 0.3507, 0.8175, 0.9987], ["Te", 0.3525, 0.8194, 0.1387], ["Mo", 0.851, 0.4844, 0.0698], ["Te", 0.5178, 0.1536, 0.0014], ["Te", 0.5142, 0.1499, 0.1417], ["Mo", 0.0171, 0.8156, 0.0674], ["Te", 0.6834, 0.4814, 0.9989], ["Te", 0.6845, 0.486, 0.1405], ["Mo", 0.0154, 0.3156, 0.0705], ["Te", 0.6844, 0.9876, 0.9998], ["Te", 0.684, 0.9825, 0.1398], ["Mg", 0.1467, 0.0676, 0.7101], ["O", 0.0677, 0.8879, 0.7398], ["Mg", 0.0285, 0.2906, 0.3267], ["Mg", 0.5692, 0.2685, 0.4724], ["O", 0.3613, 0.3404, 0.3628], ["O", 0.8624, 0.1281, 0.4859], ["Mg", 0.9552, 0.1176, 0.6573], ["Mg", 0.7384, 0.2512, 0.7756], ["O", 0.9572, 0.5394, 0.3935], ["O", 0.4798, 0.082, 0.4783], ["O", 0.9404, 0.3534, 0.5563], ["O", 0.7117, 0.0409, 0.7773], ["O", 0.2779, 0.8263, 0.6264], ["Mg", 0.5369, 0.114, 0.5551], ["O", 0.8964, 0.2639, 0.3851], ["O", 0.3979, 0.5419, 0.2932], ["Mg", 0.011, 0.9101, 0.4334], ["O", 0.213, 0.8555, 0.5163], ["Mg", 0.907, 0.1826, 0.5575], ["Mg", 0.4783, 0.7247, 0.6872], ["Mg", 0.2797, 0.7655, 0.5576], ["O", 0.1985, 0.7952, 0.8849], ["Mg", 0.5296, 0.3114, 0.7471], ["Mg", 0.3694, 0.9113, 0.8649], ["Mg", 0.8583, 0.3959, 0.2624], ["Mg", 0.0883, 0.4888, 0.4051], ["O", 0.2204, 0.2727, 0.8819], ["Mg", 0.7687, 0.1849, 0.4424], ["O", 0.1385, 0.3566, 0.394], ["O", 0.5424, 0.1528, 0.7788], ["O", 0.6357, 0.3004, 0.5451], ["Mg", 0.2174, 0.4852, 0.2669], ["O", 0.6772, 0.8005, 0.3537], ["O", 0.4298, 0.0746, 0.3521], ["O", 0.7168, 0.3997, 0.7555], ["O", 0.4138, 0.5596, 0.4248], ["O", 0.2429, 0.1007, 0.5396], ["O", 0.837, 0.1653, 0.6313], ["Mg", 0.9883, 0.6919, 0.7536], ["O", 0.3117, 0.0505, 0.8446], ["O", 0.1673, 0.0613, 0.3045], ["Mg", 0.1904, 0.4046, 0.6668], ["O", 0.6604, 0.0417, 0.3964], ["O", 0.0482, 0.4394, 0.6784], ["Mg", 0.1524, 0.9197, 0.8766], ["Mg", 0.0524, 0.8826, 0.2863], ["Mg", 0.2262, 0.4258, 0.8554], ["Mg", 0.293, 0.243, 0.2976], ["Mg", 0.3368, 0.2232, 0.8552], ["O", 0.3444, 0.9246, 0.7261], ["O", 0.9737, 0.947, 0.2374], ["Mg", 0.0663, 0.4699, 0.7531], ["Mg", 0.581, 0.86, 0.5357], ["Mg", 0.9903, 0.9477, 0.7893], ["Mg", 0.5368, 0.2123, 0.3062], ["O", 0.1757, 0.3962, 0.7806], ["O", 0.4052, 0.7278, 0.5296], ["Mg", 0.6943, 0.9919, 0.6272], ["O", 0.9022, 0.5661, 0.2864], ["O", 0.1655, 0.296, 0.2785], ["Mg", 0.8548, 0.9353, 0.3419], ["Mg", 0.1108, 0.4897, 0.5483], ["Mg", 0.821, 0.4054, 0.5393], ["Mg", 0.4562, 0.4606, 0.6489], ["O", 0.5676, 0.7223, 0.7524], ["O", 0.5721, 0.9152, 0.6868], ["O", 0.4848, 0.828, 0.2914], ["O", 0.102, 0.1276, 0.7809], ["Mg", 0.8096, 0.6901, 0.5101], ["Mg", 0.0472, 0.1151, 0.2688], ["Mg", 0.7371, 0.6918, 0.3882], ["O", 0.641, 0.8116, 0.4715], ["O", 0.7368, 0.3369, 0.44], ["Mg", 0.3561, 0.0615, 0.7684], ["Mg", 0.953, 0.6402, 0.6077], ["O", 0.8152, 0.6621, 0.7208], ["Mg", 0.2704, 0.2922, 0.749], ["O", 0.348, 0.4411, 0.7044], ["Mg", 0.2516, 0.4239, 0.4645], ["O", 0.646, 0.6382, 0.2543], ["O", 0.4, 0.5625, 0.8374], ["O", 0.8163, 0.4619, 0.6215], ["Mg", 0.7198, 0.9099, 0.7338], ["O", 0.9293, 0.1566, 0.8545], ["Mg", 0.7679, 0.4874, 0.8251], ["Mg", 0.5435, 0.596, 0.4896], ["Mg", 0.0153, 0.229, 0.7825], ["Mg", 0.2464, 0.9674, 0.5855], ["O", 0.5733, 0.3953, 0.665], ["O", 0.6492, 0.5837, 0.5538], ["O", 0.0415, 0.693, 0.6767], ["O", 0.1961, 0.0233, 0.4224], ["O", 0.3036, 0.6475, 0.7121], ["O", 0.8096, 0.8614, 0.7965], ["O", 0.8927, 0.7857, 0.3277], ["O", 0.0189, 0.4161, 0.2813], ["Mg", 0.4875, 0.0086, 0.4082], ["Mg", 0.779, 0.621, 0.2911], ["Mg", 0.0804, 0.5964, 0.3007], ["O", 0.9266, 0.6556, 0.8338], ["Mg", 0.5123, 0.7457, 0.826], ["O", 0.1101, 0.6376, 0.7792], ["O", 0.884, 0.5783, 0.5144], ["Mg", 0.3476, 0.5442, 0.7602], ["O", 0.0953, 0.6324, 0.5712], ["O", 0.4202, 0.3399, 0.7959], ["Mg", 0.3089, 0.4765, 0.3612], ["Mg", 0.5139, 0.4486, 0.4061], ["Mg", 0.9291, 0.8162, 0.6799], ["Mg", 0.9046, 0.3078, 0.8564], ["Mg", 0.8155, 0.5324, 0.442], ["O", 0.931, 0.0058, 0.4107], ["O", 0.2112, 0.5844, 0.3494], ["Mg", 0.0759, 0.6406, 0.8531], ["O", 0.5666, 0.9835, 0.5798], ["O", 0.5124, 0.3232, 0.8848], ["O", 0.9198, 0.3171, 0.7785], ["Mg", 0.8432, 0.7545, 0.8554], ["O", 0.5279, 0.0439, 0.8933], ["O", 0.6822, 0.5944, 0.834], ["O", 0.356, 0.3051, 0.606], ["O", 0.6704, 0.5741, 0.4491], ["Mg", 0.2842, 0.7576, 0.7605], ["Mg", 0.5334, 0.9791, 0.7593], ["Mg", 0.2491, 0.9922, 0.3519], ["O", 0.6474, 0.8529, 0.8765], ["O", 0.6466, 0.5296, 0.3454], ["O", 0.7297, 0.8836, 0.5788], ["O", 0.8605, 0.9427, 0.6818], ["O", 0.1413, 0.985, 0.6413], ["Mg", 0.7544, 0.4927, 0.6911], ["Mg", 0.0041, 0.1949, 0.4287], ["Mg", 0.3268, 0.7624, 0.3351], ["O", 0.4251, 0.8386, 0.8103], ["Mg", 0.8168, 0.9507, 0.4739], ["O", 0.0061, 0.9356, 0.8669], ["O", 0.4225, 0.0837, 0.6134], ["Mg", 0.9795, 0.6983, 0.3632], ["Mg", 0.7799, 0.9938, 0.8363], ["Mg", 0.385, 0.5872, 0.5742], ["O", 0.7525, 0.321, 0.8531], ["O", 0.2293, 0.658, 0.2536], ["O", 0.145, 0.8059, 0.3277], ["O", 0.4625, 0.2965, 0.2702], ["O", 0.9127, 0.728, 0.4292], ["O", 0.939, 0.9049, 0.507], ["O", 0.4151, 0.8215, 0.4048], ["Mg", 0.508, 0.4642, 0.2927], ["Mg", 0.8233, 0.3723, 0.3701], ["O", 0.1736, 0.543, 0.4747], ["O", 0.4364, 0.3045, 0.4601], ["Mg", 0.1845, 0.1596, 0.6116], ["Mg", 0.9065, 0.92, 0.5832], ["Mg", 0.7654, 0.1307, 0.3349], ["Mg", 0.0652, 0.6869, 0.5024], ["Mg", 0.5055, 0.4805, 0.8442], ["Mg", 0.6491, 0.4373, 0.5894], ["Mg", 0.4246, 0.2207, 0.6481], ["O", 0.5141, 0.6397, 0.6306], ["Mg", 0.354, 0.679, 0.4542], ["O", 0.0734, 0.4685, 0.8762], ["O", 0.7235, 0.2667, 0.3079], ["Mg", 0.3514, 0.301, 0.5279], ["Mg", 0.4471, 0.9512, 0.6469], ["O", 0.8724, 0.7531, 0.6066], ["Mg", 0.2764, 0.2144, 0.4192], ["O", 0.1656, 0.2366, 0.4738], ["Mg", 0.9013, 0.3523, 0.6345], ["Mg", 0.1859, 0.8658, 0.6827], ["Mg", 0.5721, 0.2016, 0.8576], ["Mg", 0.7015, 0.6838, 0.7668], ["O", 0.3772, 0.4722, 0.5219], ["Mg", 0.1646, 0.6226, 0.6513], ["O", 0.2253, 0.5154, 0.6057], ["Mg", 0.0628, 0.1219, 0.8707], ["O", 0.9001, 0.1003, 0.3075], ["Mg", 0.086, 0.0835, 0.514], ["O", 0.0141, 0.1083, 0.5809], ["Mg", 0.6863, 0.7133, 0.6051], ["O", 0.1285, 0.2136, 0.6789], ["Mg", 0.2954, 0.0197, 0.482], ["O", 0.3372, 0.1727, 0.7178], ["Mg", 0.5499, 0.7101, 0.2979], ["Mg", 0.5931, 0.8556, 0.4029], ["H", 0.4522, 0.8245, 0.2568], ["H", 0.6378, 0.6423, 0.217], ["H", 0.8858, 0.9009, 0.2293], ["H", 0.2324, 0.6965, 0.2204], ["H", 0.0822, 0.4763, 0.914], ["H", 0.6284, 0.8453, 0.9133], ["H", 0.5905, 0.0194, 0.8973], ["H", 0.537, 0.3374, 0.9212]]}, "structure_after_r2scan": {"lattice_angstrom": [[12.271, 0.0, 0.0], [-6.135, 10.627, 0.0], [0.0, 0.0, 25.478]], "sites_fractional": [["Mo", 0.1981, 0.6604, 0.0694], ["Te", 0.8651, 0.326, 0.0012], ["Te", 0.8648, 0.3281, 0.1413], ["Mo", 0.3667, 0.9963, 0.0696], ["Te", 0.0328, 0.6586, 0.9973], ["Te", 0.0347, 0.6634, 0.1408], ["Mo", 0.1979, 0.1599, 0.071], ["Te", 0.8633, 0.8253, 0.9987], ["Te", 0.8654, 0.8241, 0.1371], ["Mo", 0.3663, 0.4922, 0.0707], ["Te", 0.0331, 0.1599, 0.9994], ["Te", 0.0306, 0.1567, 0.142], ["Mo", 0.5339, 0.8277, 0.0692], ["Te", 0.1988, 0.4904, 0.0012], ["Te", 0.1989, 0.4924, 0.1401], ["Mo", 0.5317, 0.3267, 0.0731], ["Te", 0.2008, 0.9963, 0.9981], ["Te", 0.1976, 0.991, 0.1402], ["Mo", 0.6957, 0.6575, 0.0694], ["Te", 0.3658, 0.3256, 0.0011], ["Te", 0.3643, 0.3265, 0.1433], ["Mo", 0.866, 0.9948, 0.0698], ["Te", 0.5305, 0.6582, 0.9987], ["Te", 0.5308, 0.6612, 0.1399], ["Mo", 0.6963, 0.1604, 0.0719], ["Te", 0.366, 0.8279, 0.9989], ["Te", 0.3676, 0.8293, 0.1386], ["Mo", 0.8686, 0.4968, 0.0706], ["Te", 0.5337, 0.1648, 0.0012], ["Te", 0.5297, 0.1591, 0.1435], ["Mo", 0.0343, 0.8255, 0.0677], ["Te", 0.6984, 0.4913, 0.0005], ["Te", 0.7007, 0.4948, 0.1417], ["Mo", 0.0311, 0.323, 0.0716], ["Te", 0.7004, 0.9987, 0.0002], ["Te", 0.6988, 0.9923, 0.1413], ["Mg", 0.1421, 0.0664, 0.7131], ["O", 0.0798, 0.8907, 0.7537], ["Mg", 0.0294, 0.2858, 0.3227], ["Mg", 0.57, 0.2683, 0.4727], ["O", 0.363, 0.3343, 0.3578], ["O", 0.8695, 0.1246, 0.4859], ["Mg", 0.9526, 0.1112, 0.6595], ["Mg", 0.7346, 0.2569, 0.7761], ["O", 0.9524, 0.5314, 0.3861], ["O", 0.4784, 0.083, 0.477], ["O", 0.9335, 0.3509, 0.5557], ["O", 0.7054, 0.0438, 0.7788], ["O", 0.2742, 0.8186, 0.6291], ["Mg", 0.528, 0.1094, 0.5552], ["O", 0.8981, 0.2646, 0.3863], ["O", 0.3995, 0.5376, 0.2895], ["Mg", 0.0167, 0.9093, 0.433], ["O", 0.2222, 0.8687, 0.5215], ["Mg", 0.9075, 0.1821, 0.5582], ["Mg", 0.4699, 0.722, 0.687], ["Mg", 0.2824, 0.7696, 0.5581], ["O", 0.1821, 0.7998, 0.8793], ["Mg", 0.5234, 0.3169, 0.7482], ["Mg", 0.3551, 0.9171, 0.8652], ["Mg", 0.8577, 0.3871, 0.261], ["Mg", 0.0844, 0.4766, 0.4016], ["O", 0.2124, 0.2671, 0.8832], ["Mg", 0.7738, 0.1811, 0.4444], ["O", 0.1413, 0.3478, 0.3883], ["O", 0.5398, 0.1561, 0.7792], ["O", 0.6275, 0.2952, 0.5465], ["Mg", 0.2174, 0.482, 0.2647], ["O", 0.6753, 0.7998, 0.3497], ["O", 0.4345, 0.074, 0.3501], ["O", 0.7102, 0.4052, 0.7586], ["O", 0.4213, 0.5543, 0.4214], ["O", 0.2396, 0.1027, 0.5406], ["O", 0.8353, 0.161, 0.6323], ["Mg", 0.9804, 0.6906, 0.7547], ["O", 0.3041, 0.05, 0.8392], ["O", 0.1628, 0.0501, 0.2999], ["Mg", 0.1861, 0.4052, 0.6654], ["O", 0.6616, 0.0409, 0.3978], ["O", 0.045, 0.4424, 0.6772], ["Mg", 0.1274, 0.9022, 0.8407], ["Mg", 0.0436, 0.8651, 0.292], ["Mg", 0.2191, 0.4217, 0.856], ["Mg", 0.2905, 0.2352, 0.2928], ["Mg", 0.3293, 0.2197, 0.8541], ["O", 0.3469, 0.9266, 0.7253], ["O", 0.9312, 0.9178, 0.2591], ["Mg", 0.0654, 0.473, 0.7519], ["Mg", 0.578, 0.8573, 0.5352], ["Mg", 0.957, 0.9458, 0.7776], ["Mg", 0.5383, 0.2111, 0.3043], ["O", 0.1714, 0.3963, 0.7811], ["O", 0.4015, 0.7254, 0.5274], ["Mg", 0.6852, 0.9938, 0.6266], ["O", 0.9046, 0.5618, 0.271], ["O", 0.1636, 0.2865, 0.2725], ["Mg", 0.8543, 0.9325, 0.3364], ["Mg", 0.1046, 0.4914, 0.5446], ["Mg", 0.8099, 0.3917, 0.5305], ["Mg", 0.4512, 0.4601, 0.6487], ["O", 0.5494, 0.7133, 0.7542], ["O", 0.5709, 0.9141, 0.6877], ["O", 0.4821, 0.8237, 0.2882], ["O", 0.0906, 0.127, 0.7806], ["Mg", 0.8037, 0.6834, 0.5193], ["Mg", 0.0407, 0.1044, 0.2674], ["Mg", 0.7248, 0.6865, 0.3833], ["O", 0.6402, 0.8137, 0.4706], ["O", 0.7481, 0.3403, 0.4479], ["Mg", 0.3557, 0.0644, 0.7656], ["Mg", 0.9448, 0.6282, 0.6058], ["O", 0.8076, 0.6689, 0.722], ["Mg", 0.2626, 0.2942, 0.7479], ["O", 0.3431, 0.4431, 0.7038], ["Mg", 0.2523, 0.4191, 0.463], ["O", 0.6579, 0.6371, 0.2569], ["O", 0.3928, 0.5631, 0.8414], ["O", 0.8098, 0.4579, 0.6271], ["Mg", 0.7111, 0.9096, 0.7367], ["O", 0.9241, 0.1581, 0.8551], ["Mg", 0.7601, 0.487, 0.8282], ["Mg", 0.5476, 0.5918, 0.489], ["Mg", 0.0079, 0.2318, 0.7821], ["Mg", 0.243, 0.9691, 0.5874], ["O", 0.5684, 0.396, 0.6673], ["O", 0.6396, 0.5755, 0.556], ["O", 0.0265, 0.7024, 0.6759], ["O", 0.202, 0.0264, 0.4197], ["O", 0.296, 0.6459, 0.7126], ["O", 0.7835, 0.8548, 0.8006], ["O", 0.8952, 0.7605, 0.3427], ["O", 0.0204, 0.41, 0.2772], ["Mg", 0.4864, 0.0059, 0.4079], ["Mg", 0.7856, 0.6073, 0.2959], ["Mg", 0.0747, 0.5882, 0.2965], ["O", 0.9201, 0.6535, 0.8332], ["Mg", 0.5014, 0.7473, 0.8288], ["O", 0.1047, 0.6389, 0.778], ["O", 0.8776, 0.5734, 0.5214], ["Mg", 0.348, 0.5462, 0.761], ["O", 0.096, 0.637, 0.5695], ["O", 0.4121, 0.344, 0.7966], ["Mg", 0.3106, 0.4733, 0.3582], ["Mg", 0.5093, 0.4432, 0.4033], ["Mg", 0.9323, 0.8094, 0.6755], ["Mg", 0.9006, 0.3094, 0.8568], ["Mg", 0.8387, 0.55, 0.4447], ["O", 0.9307, 0.9984, 0.4061], ["O", 0.2093, 0.5775, 0.3465], ["Mg", 0.0687, 0.6367, 0.8522], ["O", 0.5574, 0.9782, 0.5788], ["O", 0.5052, 0.3181, 0.8847], ["O", 0.9159, 0.3231, 0.7791], ["Mg", 0.8407, 0.7564, 0.8536], ["O", 0.5178, 0.0404, 0.8961], ["O", 0.6745, 0.5944, 0.8375], ["O", 0.353, 0.3047, 0.6063], ["O", 0.6999, 0.5991, 0.4499], ["Mg", 0.2809, 0.7581, 0.7613], ["Mg", 0.5281, 0.9815, 0.7608], ["Mg", 0.2549, 0.9938, 0.3494], ["O", 0.6231, 0.8712, 0.8807], ["O", 0.6418, 0.5183, 0.3464], ["O", 0.7245, 0.8814, 0.5838], ["O", 0.8844, 0.9502, 0.6986], ["O", 0.1347, 0.9795, 0.6453], ["Mg", 0.7492, 0.4966, 0.6938], ["Mg", 0.0072, 0.1904, 0.4252], ["Mg", 0.3216, 0.758, 0.3324], ["O", 0.4173, 0.8425, 0.8121], ["Mg", 0.817, 0.9481, 0.4685], ["O", 0.9911, 0.931, 0.8601], ["O", 0.4179, 0.0819, 0.6154], ["Mg", 0.0143, 0.7083, 0.3741], ["Mg", 0.7694, 0.9971, 0.8392], ["Mg", 0.3792, 0.583, 0.5716], ["O", 0.7478, 0.3213, 0.8554], ["O", 0.229, 0.6553, 0.2515], ["O", 0.156, 0.8051, 0.3268], ["O", 0.4624, 0.2908, 0.2651], ["O", 0.9883, 0.7399, 0.4442], ["O", 0.9373, 0.9068, 0.5046], ["O", 0.4134, 0.8169, 0.4024], ["Mg", 0.5073, 0.4571, 0.2913], ["Mg", 0.8152, 0.3645, 0.3734], ["O", 0.1736, 0.529, 0.4707], ["O", 0.4401, 0.3083, 0.4586], ["Mg", 0.1816, 0.159, 0.6132], ["Mg", 0.8994, 0.9177, 0.5786], ["Mg", 0.7662, 0.1305, 0.3362], ["Mg", 0.0628, 0.7131, 0.5066], ["Mg", 0.4972, 0.4798, 0.8468], ["Mg", 0.6493, 0.4331, 0.5919], ["Mg", 0.4223, 0.2217, 0.6491], ["O", 0.5054, 0.6384, 0.6299], ["Mg", 0.3527, 0.6734, 0.4523], ["O", 0.0691, 0.4692, 0.877], ["O", 0.7234, 0.2655, 0.3089], ["Mg", 0.3529, 0.3007, 0.5285], ["Mg", 0.4403, 0.9485, 0.6495], ["O", 0.8648, 0.7513, 0.6023], ["Mg", 0.2774, 0.2147, 0.4167], ["O", 0.165, 0.2327, 0.4711], ["Mg", 0.8955, 0.3513, 0.6344], ["Mg", 0.1845, 0.863, 0.6844], ["Mg", 0.5684, 0.1985, 0.8583], ["Mg", 0.6869, 0.6794, 0.7689], ["O", 0.3785, 0.4706, 0.5196], ["Mg", 0.166, 0.6227, 0.6491], ["O", 0.2189, 0.512, 0.6028], ["Mg", 0.0573, 0.1154, 0.864], ["O", 0.899, 0.1034, 0.3065], ["Mg", 0.0834, 0.0863, 0.5146], ["O", 0.0099, 0.1033, 0.5824], ["Mg", 0.6767, 0.7083, 0.6065], ["O", 0.1267, 0.2152, 0.679], ["Mg", 0.2948, 0.0237, 0.4823], ["O", 0.3331, 0.1757, 0.718], ["Mg", 0.5494, 0.7077, 0.2934], ["Mg", 0.5918, 0.8536, 0.4011], ["H", 0.4497, 0.823, 0.2537], ["H", 0.6606, 0.6439, 0.2192], ["H", 0.8562, 0.8671, 0.2389], ["H", 0.2343, 0.6986, 0.2194], ["H", 0.0794, 0.4788, 0.9147], ["H", 0.6355, 0.8368, 0.9124], ["H", 0.5663, 0.9977, 0.8934], ["H", 0.5285, 0.3304, 0.9213]]}, "definitions": "The barrier for holes is the channel's valence edge less the insulator's, and that for electrons is the insulator's conduction edge less the channel's. By our own rule, the glass's valence edge passes over one filled level for every 20 anions, which in oxides usually puts it 0.2 to 0.7 eV under the highest, and with nitrogen can put it further. Its conduction edge passes over up to as many empty levels that are spread over fewer than ten atoms.", "run_times": ["r²SCAN and HSE06 on the channel in our DFT code, 2 runs (3 to 12 atoms): 17 to 235 s each on 16 vCPUs (AMD EPYC, Intel Xeon).", "melt, quench and vibrations of the glass with PET-MAD, 6 runs (132 atoms): 2,167 to 2,276 s each on 4 vCPUs (AMD EPYC).", "r²SCAN relaxation of the glass in our DFT code, 6 runs (132 atoms): 111 to 925 s each on 16 vCPUs (AMD EPYC, Intel Xeon).", "levels of the glass in our DFT code, once with HSE06 and twice with dielectric-dependent PBE0, 6 runs (132 atoms): 323 to 548 s each on 16 vCPUs (AMD EPYC).", "melt and quench of the film with PET-MAD, 16 runs (192 atoms): 2,750 to 3,723 s each on 4 vCPUs (AMD EPYC).", "relaxation of the sheet on the film with PET-MAD and D3, 16 runs (228 atoms): 575 to 1,003 s each on 4 vCPUs (AMD EPYC).", "r²SCAN+rVV10 relaxation of the stack in our DFT code, 16 runs (228 atoms): 122 to 346 s each on 16 vCPUs (AMD EPYC, Intel Xeon)."]}